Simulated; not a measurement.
{"property": "core-level binding energies and their shifts (XPS)", "surface": "amorphous InGaZnO₄ with 6.9 OH per nm²", "species": "What this step leaves on the surface.", "step": "Co-reactant's ligand exchange, on amorphous InGaZnO₄ with 6.9 OH per nm²: first TaCl₅ binds at O–H and loses Cl as HCl; and in this step H₂O replaces the grafted group's Cl with OH, releasing HCl", "equation": "O–TaCl₄* + H₂O → O–TaCl₃(OH)* + HCl", "notation": "A star marks what is bound to the surface. The atoms before a grafted atom count the surface's hydrogens that its ligands have taken, and it may be bonded to more.", "molecules": ["TaCl₅, tantalum pentachloride", "H₂O, water", "HCl, hydrogen chloride"], "structure_from": "r²SCAN+rVV10 in our DFT code relaxed it, after a search with a learned potential. In that functional the step's energy is +0.11 eV, where a negative one is downhill. That doesn't show that the step occurs, and the product may have lower forms.", "series": ["Core levels after a step on several surfaces: first TaCl₅ binds at X–H and loses Cl as HCl; and in this step H₂O replaces the grafted group's Cl with OH, releasing HCl, changing the surface", "Core levels after a step on amorphous InGaZnO₄ with 6.9 OH per nm²: first MCl₅ binds at O–H and loses Cl as HCl; and in this step H₂O replaces the grafted group's Cl with OH, releasing HCl, changing the central atom M", "Core levels after a step on amorphous InGaZnO₄ with 6.9 OH per nm²: first TaL₅ binds at O–H and loses L as HL; and in this step H₂O replaces the grafted group's L with OH, releasing HL, changing the ligand L"], "slab": "The slab was cut from a glass that the learned potential PET-MAD-S 1.6 quenched from the melt, and that r²SCAN+rVV10 relaxed to zero stress. Its lower part is held, and carries three split water molecules. That potential placed the water, and annealed the slab, and r²SCAN+rVV10 then chose among several forms. Here its cell has 56 O, 12 Zn, 12 In, 12 Ga, 14 H, Ta and 3 Cl in all, on 1.16 nm², which makes 0.86 of the added species per nm². This is one patch of 1.2 nm² of one glass, whose sites differ from each other and from other patches'. The clean face is metastable, as a rearranged form of a slab of 105 atoms lies about 0.4 eV lower in r²SCAN+rVV10.", "definition": "A binding energy is the energy that takes one electron out of that atom's core shell, with the other electrons relaxed and the nuclei held, as in the main line of an X-ray photoelectron spectrum (XPS). It counts from the clean face's vacuum level, with the substrate's own lines held where they are on the clean face, as spectra are aligned in practice. A measured spectrum counts from the sample's Fermi level, and so lies several eV lower, so it's the distances between the lines here, the substrate's included, that compare with one. A shift is this line less the other, so that a positive one is a higher binding energy. Its initial-state part is the change in the depth of the shell's Kohn–Sham level without a hole, and its final-state part is the rest, which is negative where the hole is better screened. Satellites, multiplets and vibrations are left out.", "method": "Plane-wave PAW DFT in VASP 6.6.1, in r²SCAN, HSE06 and PBEsol, all on that one structure, with a cutoff of 450 eV, real-space projectors, Gaussian smearing of 0.05 eV, the Γ point, and the Coulomb kernel cut off across the vacuum. The PAW files are O, Zn, In_d, Ga_d, H, Ta_pv and Cl_GW. Each energy is the difference of two self-consistent total energies, with and without the hole (ΔSCF). The hole is spherical and has no spin, and the rest of the core is frozen. The runs have no spin. The electron leaves the slab. Our own classical correction turns the thin slab, with a hole in every cell, into a thick solid with one hole. It treats the hole as a charge in a layered dielectric (after Komsa and Pasquarello, Phys. Rev. Lett. 110, 095505, 2013), whose permittivity is the slab's own answer to a field in r²SCAN. With a hole the bands' fillings are held, with few or no empty bands, so VASP's warnings of too few bands and of their order are expected. The energy is minimised until a step gains under 3 meV, or for at most 16 steps (twice, if those still gain over 30), in PBEsol from the ground state's orbitals, and then in each other functional from the last one's. That aims at the state which grows out of the ground state, though where the hole pulls an empty level down, electrons can drift into it. Charges are Bader's, from critic2, and count the hole's own. They're only a rough guide to a shift, since a hole makes its atom's basin swell, and the border between two atoms of one element moves easily. So a species' gain of Bader electrons overstates what the hole draws from the slab, most of all where its atom is bonded to the surface. A bond here is a distance within about 0.4 Å of the sum of two covalent radii.", "scale": "The calculation gives only differences, so each functional is made to match one measured line of each element, which no shift depends on: Ta 4f7/2 at 21.6 eV from the Fermi level in tantalum (as given by the X-Ray Data Booklet), with HSE06 made to match r²SCAN on TaCl5 gas instead; Cl 2p3/2 at 207.39 eV in HCl gas (as given by Beach, 1985); O 1s at 539.9 eV in H2O gas (as given by Ozaki et al., 2016); Ga 2p3/2 at 1116.4 eV from the Fermi level in gallium (as given by the X-Ray Data Booklet), with HSE06 made to match r²SCAN on GaMe3 gas instead; In 3d5/2 at 443.9 eV from the Fermi level in indium (as given by the X-Ray Data Booklet), with HSE06 made to match r²SCAN on InMe3 gas instead; Zn 2p3/2 at 1021.8 eV from the Fermi level in zinc (as given by the X-Ray Data Booklet), with HSE06 made to match r²SCAN on ZnMe2 gas instead. ", "known_errors": "Our lab check was on OH, water and small molecules on oxides, half of them on TiO₂. r²SCAN missed 14 measured shifts between two lines of one element in one sample by 0.30 eV on average, or 11% of their mean size (HSE06 by 0.31 eV and PBEsol by 0.29 eV), and by 1.1 at most, and had the right sign in 14 of the 14 of 0.2 eV or more. It missed 4 distances between lines of unlike elements by 0.34 eV on average, or 0.16% (HSE06 by 0.26 eV and PBEsol by 0.53 eV), and by 0.5 at most. That met our own marks. It had no case like this one, with such a species on this sort of substrate, so these values' errors may be larger. A transition metal's own line in a compound is less sure: r²SCAN missed 6 measured shifts of Ti, Cr, Fe and Co between gases by 0.45 eV on average, or 18% (HSE06 by 0.30 eV). The scale of Ta, Ga, In and Zn is set in a metallic crystal, and carries over to other materials less well. On such scales r²SCAN's binding energies of gases were off from measurements by -0.1 to +0.1 eV for Sn, -1.2 to -0.3 eV for Ti, -1.1 to -0.3 eV for Cr, +0.3 to +0.4 eV for Fe and +0.2 to +0.9 eV for Co (at most 0.3%), and no other element was tested. A distance between such a line and another element's has that error too, and shifts between like compounds should be surer. On the molecules by which we chose the PAW files, r²SCAN's shifts differed on average from those of all-electron PySCF, whose whole core relaxes, by 0.19 eV for Ta (6%; 3 molecules; 0.07 eV in the final-state part alone), 0.09 eV for Cl (3%; 7 molecules; 0.03 eV in the final-state part alone), 0.03 eV for O (2%; 8 molecules; 0.05 eV in the final-state part alone), 0.04 eV for Ga (2%; 4 molecules; 0.29 eV in the final-state part alone), 0.04 eV for In (2%; 3 molecules; 0.08 eV in the final-state part alone) and 0.14 eV for Zn (6%; 3 molecules; 0.29 eV in the final-state part alone). In tests on a few insulators and semiconductors, a line moved by 0.03 eV on average and 0.16 at most with the holes twice as far apart, at the same coverage (21 holes, in PBEsol); by 0.03 eV on average and 0.10 at most with a thicker slab (9 holes, in PBEsol); by 0.01 eV on average and 0.08 at most with a finer k-mesh (15 holes, in PBEsol); by 0.03 eV on average and 0.13 at most with a cutoff of 600 eV and exact projectors (9 holes, in r²SCAN). Between our thin slabs of one compound, the distance of the substrate's own lines from each other varies by up to about 0.4 eV (0.7 in SrTiO₃). No shift of a surface species from a free molecule was checked against measurements, and such a one also has the error of the face's vacuum level. The lines are for this coverage, and include the field of the species in the other cells. In three PBEsol tests outside metals, a quarter of the coverage moved a line by 0.14 to 0.37 eV, or 14 to 27% of the species' change to the vacuum level. A line also depends on its structure: bonds 0.02 Å shorter moved one molecule's Hf 4f by 0.22 eV.", "doubts_on_the_structure": ["Each line's atom is described by its bonds in the structure that was used."], "substrate": {"about": "Its own lines are of a hole on one atom near the clean slab's middle, which is only 5 Å under its outermost atoms, moved by their initial-state shifts to the mean of that element's atoms there.", "binding_energy_eV": {"In 3d5/2": {"r²SCAN": 448.97, "HSE06": 449.05, "PBEsol": 448.82}, "Ga 2p3/2": {"r²SCAN": 1121.72, "HSE06": 1121.84, "PBEsol": 1121.49}, "Zn 2p3/2": {"r²SCAN": 1025.85, "HSE06": 1025.97, "PBEsol": 1025.75}, "O 1s": {"r²SCAN": 534.55, "HSE06": 534.54, "PBEsol": 534.64}}, "standard_deviation_of_those_atoms'_levels_in_r²SCAN_eV": {"In": 0.35, "Ga": 0.36, "Zn": 0.21, "O": 0.43}, "electronic_permittivity_in_the_slab's_middle_in_r²SCAN": 4.0, "change_of_the_vacuum_level_from_the_clean_face's_in_r²SCAN_eV": 0.21}, "lines": [{"line": "Ta 4f7/2", "atom": "Ta1", "which_is": "Ta in Cl3HOTa, bonded to O and 3 Cl, and to 2 O of the surface", "atoms_like_it_with_itself": 1, "bond_lengths_ang": {"O": [1.89], "Cl": [2.33, 2.46, 2.47], "surface O": [1.82, 2.18]}, "height_over_the_clean_face's_outermost_heavy_atom_ang": 0.8, "doubt": "Its energy was slow to settle, probably as electrons drifted into a level that the hole pulls down. So every functional's value may include some or all of that transfer, and a measured line may be split, or lie higher. ", "binding_energy_eV": {"r²SCAN": 31.78, "HSE06": 31.88, "PBEsol": 31.1}, "shifts": [{"from": "free TaCl5's Ta bonded to 5 Cl", "eV": {"r²SCAN": -2.07, "HSE06": -1.97, "PBEsol": -2.15}, "initial-state_part_in_r²SCAN_eV": -1.23, "final-state_part_in_r²SCAN_eV": -0.84}], "in_r²SCAN": {"bader_charge_without_and_with_the_hole_e": [2.77, 2.57], "species'_gain_of_bader_electrons_with_the_hole": 0.46, "correction_for_the_hole's_images_already_included_eV": 2.97}}, {"line": "Cl 2p3/2", "atom": "Cl2", "which_is": "Cl in Cl3HOTa, bonded to Ta", "atoms_like_it_with_itself": 2, "bond_lengths_ang": {"Ta": [2.47]}, "hydrogen_bonds": ["accepted from O, 2.17 Å from the H"], "height_over_the_clean_face's_outermost_heavy_atom_ang": 1.1, "binding_energy_eV": {"r²SCAN": 203.56, "HSE06": 203.63, "PBEsol": 203.55}, "shifts": [{"from": "free TaCl5's Cl bonded to Ta (the mean of 5 such atoms, at 205.97 eV in r²SCAN, which lie from 205.54 to 206.26)", "eV": {"r²SCAN": -2.41, "HSE06": -2.37, "PBEsol": -2.42}, "initial-state_part_in_r²SCAN_eV": -1.66, "final-state_part_in_r²SCAN_eV": -0.75}], "in_r²SCAN": {"bader_charge_without_and_with_the_hole_e": [-0.67, 0.05], "species'_gain_of_bader_electrons_with_the_hole": 0.21, "range_of_the_like_atoms'_initial-state_shifts_from_this_one_eV": [0.0, 0.07], "correction_for_the_hole's_images_already_included_eV": 3.01}}, {"line": "Cl 2p3/2", "atom": "Cl3", "which_is": "Cl in Cl3HOTa, bonded to Ta", "atoms_like_it_with_itself": 1, "bond_lengths_ang": {"Ta": [2.33]}, "height_over_the_clean_face's_outermost_heavy_atom_ang": 1.8, "binding_energy_eV": {"r²SCAN": 204.04, "HSE06": 204.12, "PBEsol": 203.97}, "shifts": [{"from": "free TaCl5's Cl bonded to Ta (the mean of 5 such atoms, at 205.97 eV in r²SCAN, which lie from 205.54 to 206.26)", "eV": {"r²SCAN": -1.92, "HSE06": -1.88, "PBEsol": -2.0}, "initial-state_part_in_r²SCAN_eV": -1.2, "final-state_part_in_r²SCAN_eV": -0.72}], "in_r²SCAN": {"bader_charge_without_and_with_the_hole_e": [-0.58, 0.1], "species'_gain_of_bader_electrons_with_the_hole": 0.2, "correction_for_the_hole's_images_already_included_eV": 3.11}}, {"line": "O 1s", "atom": "O4", "which_is": "O in Cl3HOTa, bonded to H and Ta", "atoms_like_it_with_itself": 1, "bond_lengths_ang": {"H": [0.96], "Ta": [1.89]}, "height_over_the_clean_face's_outermost_heavy_atom_ang": 2.4, "binding_energy_eV": {"r²SCAN": 536.99, "HSE06": 537.03, "PBEsol": 536.92}, "shifts": [{"from": "the substrate's own line", "eV": {"r²SCAN": 2.44, "HSE06": 2.49, "PBEsol": 2.28}, "initial-state_part_in_r²SCAN_eV": 1.2, "final-state_part_in_r²SCAN_eV": 1.24}, {"from": "free H2O's O bonded to 2 H", "eV": {"r²SCAN": -2.91, "HSE06": -2.87, "PBEsol": -2.98}, "initial-state_part_in_r²SCAN_eV": 0.36, "final-state_part_in_r²SCAN_eV": -3.27}], "in_r²SCAN": {"bader_charge_without_and_with_the_hole_e": [-1.15, null], "species'_gain_of_bader_electrons_with_the_hole": 0.21, "correction_for_the_hole's_images_already_included_eV": 3.16}}, {"line": "O 1s", "atom": "O5", "which_is": "surface O bonded to H and Ga, and to Ta of the species", "atoms_like_it_with_itself": 1, "bond_lengths_ang": {"H": [0.97], "Ga": [1.89], "species Ta": [2.18]}, "height_over_the_clean_face's_outermost_heavy_atom_ang": -0.3, "binding_energy_eV": {"r²SCAN": 537.66, "HSE06": 537.72, "PBEsol": 537.54}, "shifts": [{"from": "the substrate's own line", "eV": {"r²SCAN": 3.11, "HSE06": 3.18, "PBEsol": 2.89}, "initial-state_part_in_r²SCAN_eV": 1.86, "final-state_part_in_r²SCAN_eV": 1.25}], "in_r²SCAN": {"bader_charge_without_and_with_the_hole_e": [-1.3, null], "correction_for_the_hole's_images_already_included_eV": 2.86}}, {"line": "O 1s", "atom": "O6", "which_is": "surface O bonded to Ga, and to Ta of the species", "atoms_like_it_with_itself": 1, "bond_lengths_ang": {"Ga": [1.81], "species Ta": [1.82]}, "height_over_the_clean_face's_outermost_heavy_atom_ang": 0.3, "binding_energy_eV": {"r²SCAN": 536.23, "HSE06": 536.26, "PBEsol": 536.24}, "shifts": [{"from": "the substrate's own line", "eV": {"r²SCAN": 1.68, "HSE06": 1.73, "PBEsol": 1.59}, "initial-state_part_in_r²SCAN_eV": 1.25, "final-state_part_in_r²SCAN_eV": 0.43}], "in_r²SCAN": {"bader_charge_without_and_with_the_hole_e": [-1.12, -0.69], "correction_for_the_hole's_images_already_included_eV": 2.94}}], "agreement_of_the_functionals": {"shifts_whose_sign_they_agree_on": 7, "shifts_whose_sign_they_disagree_on": 0, "their_mean_span": "0.16 eV, or 7% of the shifts' mean size"}, "clean_face's_top_atoms'_binding_energies_in_r²SCAN_eV": ["O bonded to H, Ga and In, 2.7 Å deep: 535.99", "O bonded to H, Ga and In, 0.3 Å deep: 537.20", "O bonded to H and Ga, 0.0 Å deep: 536.09", "O bonded to H and Ga, 0.4 Å deep: 536.46", "O bonded to H and 2 Zn, 1.8 Å deep: 536.45", "O bonded to H, In and Zn, 0.5 Å deep: 535.83"], "structure": {"about": "In Å, with z along the outward normal. The atoms with lines are numbered, and the rest of the species and the slab's nearest atoms follow.", "cell_ang": [[10.829, 0.0, 0.0], [0.318, 10.751, 0.0], [0.0, 0.0, 25.0]], "atoms": ["Ta1 0.00 0.00 0.00", "Cl2 -2.05 1.34 0.32", "Cl3 -0.87 -1.90 1.02", "O4 0.60 0.81 1.59", "O5 0.48 1.80 -1.13", "O6 1.63 -0.63 -0.53", "Cl -0.99 -0.79 -2.11", "H 0.06 1.28 2.23", "H -0.17 2.48 -0.90", "Ga 2.89 -0.64 -1.83", "Ga 1.35 2.08 -2.79", "H -2.67 1.51 -1.75", "H -1.94 -3.06 -1.50", "O 2.69 0.84 -2.89", "O 0.29 1.48 -4.16", "Zn -1.65 1.51 -4.14", "O -2.97 1.62 -2.67", "O 1.95 3.74 -3.16", "O -1.48 -2.50 -4.76", "O 4.68 -0.35 -1.39", "O 3.42 -2.15 -2.70", "O -2.03 -3.87 -2.04", "H -3.91 0.26 -3.17", "Ga -0.97 -3.78 -3.58", "H 3.63 2.87 -0.25"]}, "run_times": ["the ground state of a slab in VASP, in PBEsol and then r²SCAN and then HSE06, with its answer to a field (110 atoms): 2,092 s on 16 vCPUs (AMD EPYC).", "a core hole of a slab in VASP, in PBEsol and then r²SCAN and then HSE06, 6 runs (110 atoms): 900 to 1,663 s each on 16 vCPUs (AMD EPYC, Intel Xeon)."]}